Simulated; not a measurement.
{"formula": "VW4Si10", "space_group": "I4/mmm", "property": "optical response and colour of a metal", "method": {"name": "r²SCAN", "program": "dft", "known_error": "In our tests on 21 metals, its reflectance near 633 nm missed the measured one by 4 percentage points in the median, but by 19 to 28 in copper, TiN and AuAl₂, and in an earlier test by 38 in VN."}, "notes": ["The spectrum is that of independent particles, without local fields or spin–orbit coupling. The free electrons' damping isn't calculated, but taken as 0.1 eV. The transitions between bands are smeared by 0.1 eV, and their lifetimes, which would smooth peaks and dips, are left out.", "A reflectance is a flat surface's at normal incidence, and the colour is that of its mirror reflection in daylight. They and ε are means over polarisations. The film is free-standing and has that mean ε, and the sunlight is AM1.5G. The sphere is far smaller than the wavelength, and a value for a range is a mean over photon energy.", "The lowest plasmon is taken as the first energy at which ε₁ rises through zero with an ε₂ under 2, or under 5 if that zero is sharp."], "values": {"unscreened_plasma_energy_of_free_electrons_eV": 2.73, "least_unscreened_plasma_energy_over_polarisations_eV": 2.03, "polarisation_of_plasmon_and_onset": "across c", "lowest_plasmon_eV": null, "interband_onset_eV": null, "reflectance_percent": {"450 nm": 49, "550 nm": 46, "633 nm": 44, "650 nm": 44}, "permittivity_at_633_nm": {"ε1": 23, "ε2": 8.9}, "interband_ε2": {"0.5 eV": 18, "0.75 eV": 9.3, "1 eV": 7.6, "1.25 eV": 7.7, "1.5 eV": 7.9, "2 eV": 9.6, "3 eV": 20, "5 eV": 25}, "colour_CIELAB": {"L*": 74, "a*": 0, "b*": -3, "C*": 3}, "sunlight_absorbed_by_an_opaque_piece_percent": 56, "daylight_through_a_10_nm_film_percent": 24, "width_of_hyperbolic_range_eV": 0.0, "absorption_of_a_small_sphere_in_water_um2_per_um3": {"400 to 700 nm": 4.2, "700 to 1350 nm": 2.4}, "mean_interband_ε2_from_800_to_2500_nm": 9.1}, "structure": {"cell": {"a": 3.193, "c": 38.979}, "sites": [["V", "2a", 0, 0, 0], ["W", "4e", 0, 0, 0.1998], ["W", "4e", 0, 0, 0.4004], ["Si", "4e", 0, 0, 0.0651], ["Si", "4e", 0, 0, 0.1323], ["Si", "4e", 0, 0, 0.267], ["Si", "4e", 0, 0, 0.3336], ["Si", "4e", 0, 0, 0.4684]], "relaxed_in": "r²SCAN", "starting_structure": "a guess, made by putting other elements into another crystal's structure, and relaxing or resizing it with learned potentials"}, "ground_state": {"method": "r²SCAN", "program": "dft", "energy_above_hull_meV_per_atom": 10, "magnetic_order": "none"}, "notes_on_the_results": {"notes": ["The free electrons' plasma energy is 2.73 eV (3.0 across c and 2.0 along c). The plasmon is given for light polarised across c, where the crystal conducts best. That polarisation's ε₁ first rises through zero at 0.76 eV, but with an ε₂ of 8.9 that is too damped to count as a plasmon. That polarisation has no plasmon up to 21 eV.", "Up to 8 eV, the mean ε₂ of the transitions between bands has a local peak of 26 at 5.3 eV. For light polarised across c, the ε₂ of the transitions between bands is already over 1 at 0.3 eV, the lowest energy that is looked at, so no onset is given.", "At 633 nm, depending on the polarisation, it reflects 41% across c and 51% along c, a contrast of 10 points.", "Between 0.5 and 5 eV, a small sphere of it in water absorbs with its most prominent peak at 0.75 eV, where its cross-section for each volume is 5.8 μm² per μm³ and ε is −0.34 + 9.1i for the polarisation that absorbs most. By 5 eV that cross-section has risen further, to 19. The sphere's plasmon needs ε₁ near −3.5 and a small ε₂.", "From 0.3 eV, the lowest energy that is looked at, to 0.75 eV, ε₁ is negative for one polarisation and positive for another. But to count as hyperbolic it has to be larger in size than ε₂ in both, and no such range is 0.05 eV wide. Within that stretch it comes nearest at 0.58 eV, where ε is −10 + 17i across c and 12 + 19i along c."]}, "run_times": {"this_property": ["r²SCAN single point with independent-particle optics (15 atoms, 400 k-points, 100-point k-mesh for the optics, 143 bands, k·p interpolation between the k-points): 72 s on 4 vCPUs (AMD EPYC)."]}}